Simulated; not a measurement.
{"property": "hyperfine couplings of a paramagnetic defect, as ESR and ENDOR would see them", "host": "hexagonal La₂O₃", "formula": "La2O3", "defect": "N on a site of O next to Sr on a site of La", "symbol": "N_O–Sr_La", "charge": -1, "spin_S": "1/2", "lies_on": "site 1 of O's 2 kinds (6 La at a mean 2.73 Å in the crystal)", "method": "Every coupling is calculated by DFT, and not measured, in the plane-wave PAW program VASP 6.6.1 (a patched build), with the tensors as in Szász, Hornos, Marsman and Gali (Phys. Rev. B 88, 075202). Each is under its method's name: the screened hybrid HSE06; DD-PBE0, an unscreened hybrid with a share of 1/ε∞ = 0.225 of exact exchange (with ε∞ from r²SCAN in our DFT code); the meta-GGA r²SCAN; or the GGA PBEsol. With less exact exchange a trapped carrier tends to spread further. The cell has 120 sites, on r²SCAN's lattice from our DFT code, with the Γ point alone, a cutoff of 400 eV and the PAW files La_GW, N, O and Sr_sv_GW. The starting structure and the spin came from an earlier search over sites, shapes and spins, in r²SCAN and HSE06 in our DFT code. HSE06 relaxed it at that spin, aiming at forces under 0.05 eV/Å. Each method was then made self-consistent at that one structure and spin, from HSE06's orbitals. The contact term includes VASP's perturbative term for the core's polarisation at N and O, which VASP finds with a GGA's potential in every method. It leaves out the frozen core's polarisation at La and Sr. No quadrupole coupling is given for La, as the field gradient there depends too much on the PAW file or on spin–orbit coupling. The calculation is scalar-relativistic, with no spin–orbit coupling, and so has no g shift and no orbital term. It has no vibrations either. Nuclear spins, moments and abundances are from EasySpin's table, after Stone (IAEA INDC(NDS)-0658 and 0650).", "lab_check": "For nuclei other than transition-metal guests' own, the method passed its check against 73 measured couplings of 45 centres: HSE06's median error in a coupling's size was 7%, with 65 within 30%. DD-PBE0's was 7%, r²SCAN's 10% and PBEsol's 19%. HSE06's median error in 16 measured quadrupole couplings' sizes was 8%, and 58 of 71 centres had the point group of their source's model. Signs weren't checked, and many of the measured values were read from abstracts or from others' tables. Another 8 measured centres have no finished calculation.", "known_error": "In tests in HSE06 on a few centres, the largest coupling of the atom with the most spin changed by up to 7% in a cell twice as large (5 centres, in SiC, AlN, Si₃N₄ and HfO₂), by up to 3% with a higher cutoff and finer grids (9 centres), and by under 1% when relaxed further (10). In the first two of those tests, weaker couplings changed by up to 11% and 6%. All of those were at the Γ point. For five more centres in smaller cells of InGaZnO₄, In₂O₃ and ZnO, three of them at a mean-value point, the higher cutoff and finer grids changed none by over 4%. In narrower gaps the spin reaches further, and the errors are larger: for Se⁺ in Si, in PBEsol, 512 sites on a mesh changed the nearest Si's coupling by about 20%, and a weaker one by over a factor of two. Each PAW file was tested on a few small radicals or free ions, against all-electron X2C in PySCF in the same functional, with the coupling's operator by our own code. Each isotope below has VASP's error in a for the worst test with s-like spin, and for the worst with pure p or d spin, whose a comes from polarisation alone, where there was such a test. Those errors are percentages of the all-electron HSE06 value, and a positive one lies on the side away from zero. With p or d spin, much of r²SCAN's and PBEsol's difference from HSE06 in a is this error in the core's treatment, so b and the atoms' spins compare the functionals more fairly. The field gradients weren't tested in that way. Quadrupole couplings of B, Zn, Ga, Ge and In may be somewhat off. Searching 61 defects again, with three times the random moves, found a lower state at 7 of their 183 stable charges (4%).", "definitions": "Couplings are for H = S·A·I, with the state's whole spin S, and include the sign of the isotope's magnetic moment. The isotropic part a is the contact term. The axial part b is half of the dipolar principal value of largest size, so an axial tensor has a + 2b along its axis and a − b across it. At g = 2, 28.0 MHz splits a line by 1 mT. Vzz is the electric field gradient's principal value of largest size, and η is |Vxx − Vyy|/|Vzz|. In the methods other than HSE06, b and Vzz are from the principal values whose axes lie nearest to HSE06's. An atom's spin is the net spin, in electrons, of all the space that is nearer to it than to any other atom, so a vacancy's is shared among its neighbours. The parts by angular momentum are those within its PAW sphere, which misses much of a diffuse orbital and can take in some of a neighbour's. Places are in Å from the defect's middle. They and the axes are in the Cartesian frame of the primitive cell below. A small v is a vacancy.", "notes": ["A list of an atom's neighbours stops at twelve, so more can lie within its range of lengths."], "structure_in_HSE06": {"in_words": "One N lies on a 6-fold site of O, with 5 La at 2.66 to 2.78 Å, 1 Sr at 2.83 Å and 6 O at 3.09 to 3.22 Å. One Sr lies on a 7-fold site of La, with 6 O at 2.42 to 2.85 Å and 1 N at 2.83 Å. Those two atoms are 2.83 Å apart.", "atoms_as_element_x_y_z_spin": ["N 1.03 -0.59 0.77 0.90", "Sr -1.03 0.59 -0.77 0.01", "O -3.04 1.75 -1.44 0.00", "O -0.99 -1.76 -1.45 0.01", "O 1.02 1.74 -1.45 0.01", "O -1.01 0.58 -3.35 0.00", "La 2.94 -1.70 2.26 0.02", "La 2.94 0.59 -0.80 0.00", "La 0.97 -2.85 -0.80 0.00", "La -1.04 -1.69 2.25 0.00", "La 0.95 1.76 2.25 0.00", "O -3.06 -0.62 0.81 0.00", "O -1.00 2.97 0.81 0.00", "O 2.92 0.59 2.92 0.01", "O 0.95 -2.82 2.93 0.01", "O 2.94 -1.70 -1.47 0.00", "O -1.02 0.60 2.91 0.00", "La -2.98 1.72 2.25 0.00"]}, "spin_on_all_atoms_by_element": {"HSE06": {"La": 0.03, "N": 0.9, "O": 0.06, "Sr": 0.01}, "DD-PBE0": {"La": 0.03, "N": 0.9, "O": 0.06, "Sr": 0.01}, "r²SCAN": {"La": 0.03, "N": 0.89, "O": 0.07, "Sr": 0.01}, "PBEsol": {"La": 0.03, "N": 0.84, "O": 0.11, "Sr": 0.01}}, "isotopes": {"¹⁴N": {"I": "1", "γ/2π_MHz/T": 3.078, "Q_barn": 0.02044, "natural_abundance_percent": 99.632, "tests_on_radicals": {"with s-like spin": {"all_electron_a_in_HSE06_MHz": 127, "VASP's_error_percent": {"HSE06": 2, "r²SCAN": 13, "PBEsol": 5}}, "with pure p spin": {"all_electron_a_in_HSE06_MHz": 26.2, "VASP's_error_percent": {"HSE06": 6, "r²SCAN": 67, "PBEsol": 22}}, "VASP's_error_in_b_in_HSE06_percent": 3}}, "⁸⁷Sr": {"I": "9/2", "γ/2π_MHz/T": -1.851, "Q_barn": 0.305, "natural_abundance_percent": 7.0, "tests_on_radicals": {"with s-like spin": {"all_electron_a_in_HSE06_MHz": -405, "VASP's_error_percent": {"HSE06": -2, "r²SCAN": 24, "PBEsol": -1}}, "VASP's_error_in_b_in_HSE06_percent": 8}}, "¹³⁹La": {"I": "7/2", "γ/2π_MHz/T": 6.061, "Q_barn": 0.2, "natural_abundance_percent": 99.91, "tests_on_radicals": {"with pure d spin": "none", "with s-like spin": {"all_electron_a_in_HSE06_MHz": 2920, "VASP's_error_percent": {"HSE06": -8, "r²SCAN": -11, "PBEsol": -17}}, "VASP's_error_in_b_in_HSE06_percent": -2}}, "¹⁷O": {"I": "5/2", "γ/2π_MHz/T": -5.774, "Q_barn": -0.0256, "natural_abundance_percent": 0.038, "tests_on_radicals": {"with s-like spin": {"all_electron_a_in_HSE06_MHz": -275, "VASP's_error_percent": {"HSE06": 3, "r²SCAN": 15, "PBEsol": 6}}, "with pure p spin": {"all_electron_a_in_HSE06_MHz": -58.8, "VASP's_error_percent": {"HSE06": 5, "r²SCAN": 69, "PBEsol": 19}}, "VASP's_error_in_b_in_HSE06_percent": 2}}}, "about_the_shells": "No symmetry was imposed on the runs. The approximate point group has those of the crystal's operations that keep the nearby atoms within 0.07 Å (0.2 Å in a flexible network, if its bonds match), and the main spins and their couplings within 15%, in HSE06 or on a mesh if one was run. Spins and tensors are averaged over it, since the supercell and its k-point often have less symmetry than the defect. Where they split like nuclei by more than that, the group found is too low. A shell is the nuclei of one element that lie about as far from the defect's middle and whose principal values match within about 5% of the largest, by symmetry or by chance. Its values are their mean, and its place, neighbours and axis are those of one of them. Only the defect's own atoms, those with the most spin and the most strongly coupled are given, and none that lies nearly as close to the defect's image in the next cell. The values are for one frozen structure, whose spin can be gathered on fewer atoms than ESR finds. A real centre that hops or tunnels between like distortions shows their average, and one on another of the host's sites may differ.", "approximate_point_group": "Cs", "shells": [{"nucleus": "¹⁴N", "count": 1, "role": "the defect's own and the one with the most spin in HSE06", "place_Å": "1.03 -0.59 0.77", "neighbours": "5 La at 2.66 to 2.78 Å and 1 Sr at 2.83 Å", "spin_on_each_atom": {"HSE06": 0.9, "DD-PBE0": 0.897, "r²SCAN": 0.888, "PBEsol": 0.845}, "spin_in_its_sphere_in_HSE06": {"s": 0.016, "p": 0.528}, "isotropic_a_MHz": {"HSE06": 12.5, "DD-PBE0": 12.2, "r²SCAN": 37.3, "PBEsol": 12.6}, "core's_part_of_a_in_HSE06_MHz": -37.7, "axial_b_MHz": {"HSE06": 35.7, "DD-PBE0": 35.7, "r²SCAN": 36.1, "PBEsol": 33.1}, "principal_values_in_HSE06_MHz": [84.0, -23.2, -23.2], "axis_of_b_in_HSE06": "0.23 -0.13 0.96", "quadrupole_coupling_eQVzz/h_MHz": {"HSE06": 6.25, "DD-PBE0": 6.26, "r²SCAN": 6.19, "PBEsol": 5.89}, "η_in_HSE06": 0.02}, {"nucleus": "⁸⁷Sr", "count": 1, "role": "the defect's own", "place_Å": "-1.03 0.59 -0.77", "from_the_nearest_atom_with_the_most_spin_Å": 2.83, "neighbours": "6 O at 2.42 to 2.85 Å and 1 N at 2.83 Å", "spin_on_each_atom": {"HSE06": 0.011, "DD-PBE0": 0.011, "r²SCAN": 0.01, "PBEsol": 0.011}, "spin_in_its_sphere_in_HSE06": {"s": 0.001, "p": 0.003, "d": 0.004, "f": 0.001}, "isotropic_a_MHz": {"HSE06": -3.01, "DD-PBE0": -3.17, "r²SCAN": -4.57, "PBEsol": -1.01}, "axial_b_MHz": {"HSE06": -2.01, "DD-PBE0": -2.02, "r²SCAN": -2.16, "PBEsol": -2.05}, "principal_values_in_HSE06_MHz": [-7.03, -1.06, -0.94], "axis_of_b_in_HSE06": "0.77 -0.45 0.45", "quadrupole_coupling_eQVzz/h_MHz": {"HSE06": 42.1, "DD-PBE0": 42.0, "r²SCAN": 42.9, "PBEsol": 40.4}, "η_in_HSE06": 0.04}, {"nucleus": "¹³⁹La", "count": 1, "place_Å": "2.94 -1.70 2.26", "from_the_nearest_atom_with_the_most_spin_Å": 2.66, "neighbours": "6 O at 2.35 to 2.74 Å and 1 N at 2.66 Å", "spin_on_each_atom": {"HSE06": 0.019, "DD-PBE0": 0.019, "r²SCAN": 0.019, "PBEsol": 0.021}, "spin_in_its_sphere_in_HSE06": {"s": 0.002, "p": 0.009, "d": 0.003, "f": 0.004}, "isotropic_a_MHz": {"HSE06": 52.0, "DD-PBE0": 50.5, "r²SCAN": 59.0, "PBEsol": 28.5}, "axial_b_MHz": {"HSE06": 23.1, "DD-PBE0": 23.4, "r²SCAN": 24.6, "PBEsol": 25.8}, "principal_values_in_HSE06_MHz": [98.2, 29.6, 28.0], "axis_of_b_in_HSE06": "0.80 -0.46 0.38"}, {"nucleus": "¹³⁹La", "count": 2, "place_Å": "0.95 1.76 2.25", "from_the_nearest_atom_with_the_most_spin_Å": 2.78, "neighbours": "6 O at 2.36 to 2.73 Å and 1 N at 2.78 Å", "spin_on_each_atom": {"HSE06": 0.001, "DD-PBE0": 0.001, "r²SCAN": 0.001, "PBEsol": 0.002}, "spin_in_its_sphere_in_HSE06": {"p": 0.001, "d": -0.001, "f": 0.001}, "isotropic_a_MHz": {"HSE06": -9.96, "DD-PBE0": -10.1, "r²SCAN": -10.8, "PBEsol": -13.9}, "axial_b_MHz": {"HSE06": 4.61, "DD-PBE0": 4.65, "r²SCAN": 5.01, "PBEsol": 4.74}, "principal_values_in_HSE06_MHz": [-15.9, -13.3, -0.74], "axis_of_b_in_HSE06": "-0.06 1.00 -0.02"}, {"nucleus": "¹³⁹La", "count": 2, "place_Å": "2.94 0.59 -0.80", "from_the_nearest_atom_with_the_most_spin_Å": 2.74, "neighbours": "6 O at 2.34 to 2.77 Å and 1 N at 2.74 Å", "spin_on_each_atom": {"HSE06": 0.003, "DD-PBE0": 0.003, "r²SCAN": 0.003, "PBEsol": 0.003}, "spin_in_its_sphere_in_HSE06": {"p": 0.002, "d": -0.001, "f": 0.001}, "isotropic_a_MHz": {"HSE06": -2.27, "DD-PBE0": -2.48, "r²SCAN": -2.19, "PBEsol": -9.46}, "axial_b_MHz": {"HSE06": 6.94, "DD-PBE0": 7.0, "r²SCAN": 7.52, "PBEsol": 7.3}, "principal_values_in_HSE06_MHz": [11.6, -10.3, -8.08], "axis_of_b_in_HSE06": "0.90 0.42 -0.13"}, {"nucleus": "¹⁷O", "count": 1, "place_Å": "4.89 -2.83 2.91", "from_the_nearest_atom_with_the_most_spin_Å": 4.95, "neighbours": "4 La at 2.35 to 2.44 Å", "spin_on_each_atom": {"HSE06": 0.009, "DD-PBE0": 0.009, "r²SCAN": 0.012, "PBEsol": 0.017}, "spin_in_its_sphere_in_HSE06": {"p": 0.008}, "isotropic_a_MHz": {"HSE06": -3.64, "DD-PBE0": -3.6, "r²SCAN": -4.25, "PBEsol": -3.18}, "core's_part_of_a_in_HSE06_MHz": 1.29, "axial_b_MHz": {"HSE06": -1.61, "DD-PBE0": -1.63, "r²SCAN": -2.0, "PBEsol": -2.65}, "principal_values_in_HSE06_MHz": [-6.86, -2.04, -2.03], "axis_of_b_in_HSE06": "0.85 -0.49 0.21", "quadrupole_coupling_eQVzz/h_MHz": {"HSE06": -0.43, "DD-PBE0": -0.43, "r²SCAN": -0.37, "PBEsol": -0.4}, "η_in_HSE06": 0.13}, {"nucleus": "¹⁷O", "count": 2, "place_Å": "1.02 1.74 -1.45", "from_the_nearest_atom_with_the_most_spin_Å": 3.22, "neighbours": "3 La at 2.33 to 2.40 Å and 1 Sr at 2.44 Å", "spin_on_each_atom": {"HSE06": 0.009, "DD-PBE0": 0.009, "r²SCAN": 0.011, "PBEsol": 0.014}, "spin_in_its_sphere_in_HSE06": {"p": 0.007}, "isotropic_a_MHz": {"HSE06": -1.59, "DD-PBE0": -1.54, "r²SCAN": -2.1, "PBEsol": -1.15}, "core's_part_of_a_in_HSE06_MHz": 1.11, "axial_b_MHz": {"HSE06": -1.58, "DD-PBE0": -1.62, "r²SCAN": -1.86, "PBEsol": -2.25}, "principal_values_in_HSE06_MHz": [-4.74, -0.05, 0.03], "axis_of_b_in_HSE06": "0.21 0.77 -0.60", "quadrupole_coupling_eQVzz/h_MHz": {"HSE06": -0.5, "DD-PBE0": -0.51, "r²SCAN": -0.47, "PBEsol": -0.57}, "η_in_HSE06": 0.88}, {"nucleus": "¹⁷O", "count": 2, "place_Å": "2.92 0.59 2.92", "from_the_nearest_atom_with_the_most_spin_Å": 3.09, "neighbours": "4 La at 2.37 to 2.42 Å", "spin_on_each_atom": {"HSE06": 0.009, "DD-PBE0": 0.009, "r²SCAN": 0.009, "PBEsol": 0.012}, "spin_in_its_sphere_in_HSE06": {"p": 0.005}, "isotropic_a_MHz": {"HSE06": -1.11, "DD-PBE0": -1.07, "r²SCAN": -1.51, "PBEsol": -0.66}, "core's_part_of_a_in_HSE06_MHz": 0.95, "axial_b_MHz": {"HSE06": -1.51, "DD-PBE0": -1.54, "r²SCAN": -1.7, "PBEsol": -1.96}, "principal_values_in_HSE06_MHz": [-4.13, 0.47, 0.33], "axis_of_b_in_HSE06": "0.73 0.32 0.60", "quadrupole_coupling_eQVzz/h_MHz": {"HSE06": -0.27, "DD-PBE0": -0.27, "r²SCAN": -0.24, "PBEsol": -0.33}, "η_in_HSE06": 0.26}], "agreement_between_methods": {"about": "Each is against HSE06. The overlap is 1 − Σ|s − s′|/Σ(|s| + |s′|) over all atoms, and is 1 where their spins are the same. The counts and the mean are over the shells above that have a principal value of 5 MHz or more in HSE06, and the mean is of the changes' sizes, in the principal value whose axis lies nearest to that of HSE06's largest. DD-PBE0 has nearly HSE06's share of exact exchange in this host, so their agreement is little test.", "DD-PBE0": {"overlap_of_the_atoms'_spins": 1.0, "shells_with_the_same_sign_of_a": "6 of 6", "same_strongest_shell": true, "mean_change_in_the_largest_principal_value_percent": 1}, "r²SCAN": {"overlap_of_the_atoms'_spins": 0.98, "shells_with_the_same_sign_of_a": "6 of 6", "same_strongest_shell": false, "mean_change_in_the_largest_principal_value_percent": 18}, "PBEsol": {"overlap_of_the_atoms'_spins": 0.95, "shells_with_the_same_sign_of_a": "6 of 6", "same_strongest_shell": true, "mean_change_in_the_largest_principal_value_percent": 26}}, "host_crystal": {"space_group": "P-3m1", "primitive_cell_Å": ["3.9352 0.0000 0.0000", "-1.9676 3.4080 0.0000", "0.0000 0.0000 6.1270"], "supercell_matrix": [[2, 4, 0], [2, -2, 0], [-1, -2, -2]], "nearest_image_Å": 13.6}, "run_times": ["a rough start in PBEsol or PBEsol+U, an HSE06 relaxation, and the couplings in HSE06 and then in the three other methods, in VASP (120 atoms): 46,669 s on 16 vCPUs (AMD EPYC)."]}